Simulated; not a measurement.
{"formula": "Bi2NiCrO6", "space_group": "P2_1/c", "property": "relaxed structure and formation energy", "method": {"name": "r²SCAN+U (U = 2.4 eV on Ni and 1 eV on Cr)", "program": "dft", "known_error": "On oxides and halides with a U in our tests, it missed measured formation enthalpies by 0.03 eV per atom and volumes by 1% on average. Its competing phases and elements may have used any of our builds. Put on one zero, their energies agreed within 0.13 meV per atom in nine of ten, but about one magnetic run in fifty ended in another state."}, "notes": ["A learned potential took the relaxation's first steps, and DFT finished it. No distortion of lower symmetry was looked for, except any that an order of spins or orbitals brings, so the crystal may be unstable against one.", "The values with spin–orbit coupling rest on a further run, with no atom moved and the spins started along c. All the others leave it out. In our tests on four compounds of Pb, formation energies lay 0.12 eV per atom below measured enthalpies on average without the coupling, and 0.03 below with it.", "The hull is built from a list of measured and predicted phases of these elements, in the same method. Most of those were relaxed by a learned potential and then loosely by DFT, which in a few left the potential's cell as it was.", "The energies of the metals with a U, and of O₂, F₂ and Cl₂, each have a shift that is fitted to measured formation enthalpies.", "The states at the Fermi level are averaged over about 0.1 eV.", "A label such as O1 counts that element's sites, in the structure's order.", "The formation energy is relative to rhombohedral Bi, Ni's fitted energy, Cr's fitted energy and O₂'s fitted energy.", "Our list of phases has no other structure of this formula, so none was compared.", "r²SCAN+U can choose the wrong magnetic order, or give one to a crystal that really has none."], "caution": "Some of these results are doubtful; see the notes after them.", "values": {"formation_energy_eV_per_atom": -1.536, "energy_above_hull_meV_per_atom": 53, "band_gap_eV": 0.0, "states_at_fermi_level_per_eV_per_atom": 0.21, "unenhanced_sommerfeld_coefficient_mJ_per_K2_per_mol_of_atoms": 0.49, "density_g_per_cm3": 8.92, "volume_Å3_per_atom": 11.63, "magnetic_order": "ferromagnetic", "kind_of_order_is_decided_in_this_method": true, "net_moment_μB_per_formula_unit": 4.0, "formation_energy_with_spin_orbit_eV_per_atom": -1.437, "band_gap_with_spin_orbit_eV": 0.0, "states_at_fermi_level_with_spin_orbit_per_eV_per_atom": 0.2, "dimensions_of_bonding": 3, "is_polar": false, "nearest_neighbours_Å": {"Cr–O": 1.96, "Ni–O": 2.06, "Bi–O": 2.25}, "neighbours": {"Bi": "8 O at 2.25 to 2.70 Å [1 more O at 3.21 Å]", "Ni": "6 O (2 at 2.06 and 4 at 2.09 Å) [NiO₆ octahedron, angles 87 to 93°]", "Cr": "6 O at 1.96 Å [CrO₆ octahedron]", "O1": "1 Cr at 1.96 Å, 1 Ni at 2.09 Å and 3 Bi (1 at 2.31, 1 at 2.63 and 1 at 2.65 Å)", "O2": "1 Cr at 1.96 Å, 1 Ni at 2.09 Å and 3 Bi (1 at 2.33, 1 at 2.62 and 1 at 2.70 Å)", "O3": "1 Cr at 1.96 Å, 1 Ni at 2.06 Å and 2 Bi at 2.25 and 2.39 Å"}, "shortest_distances_of_other_pairs_Å": {"Bi–Ni": 3.15, "Bi–Cr": 3.17, "Bi–Bi": 3.81, "Ni–Cr": 3.85}, "lowest_mixture_of_other_formulas": [{"formula": "Bi8CrO15", "space_group": "P2_1/m", "share_of_atoms": 0.48, "formation_energy_eV_per_atom": -1.472}, {"formula": "NiO", "space_group": "Fm-3m", "share_of_atoms": 0.2, "formation_energy_eV_per_atom": -1.234, "structure_is_from": "the Materials Project"}, {"formula": "Cr2O3", "space_group": "R-3c", "share_of_atoms": 0.167, "formation_energy_eV_per_atom": -2.375, "structure_is_from": "the Materials Project"}, {"formula": "Bi6Cr2O15", "space_group": "Ccc2", "share_of_atoms": 0.153, "formation_energy_eV_per_atom": -1.566, "structure_is_from": "the Materials Project"}], "energy_above_that_mixture_meV_per_atom": 53}, "structure": {"cell": {"a": 5.369, "b": 5.625, "c": 9.36, "beta": 124.59}, "sites": [["Bi", "4e", 0.2382, 0.054, 0.7482], ["Ni", "2a", 0, 0, 0], ["Cr", "2d", 0.5, 0, 0.5], ["O", "4e", 0.1545, 0.1881, 0.4543], ["O", "4e", 0.2658, 0.7078, 0.45], ["O", "4e", 0.357, 0.0341, 0.2564]], "relaxed_in": "r²SCAN+U (U = 2.4 eV on Ni and 1 eV on Cr)", "before_relaxation": {"source": "a calculated one from the Alexandria database", "space_group": "P2_1/c", "cell": {"a": 5.418, "b": 5.734, "c": 9.438, "beta": 124.65}, "sites": [["Bi", "4e", 0.2347, 0.0593, 0.7473], ["Ni", "2a", 0, 0, 0], ["Cr", "2d", 0.5, 0, 0.5], ["O", "4e", 0.148, 0.1857, 0.4522], ["O", "4e", 0.2617, 0.7044, 0.4452], ["O", "4e", 0.3634, 0.0401, 0.2556]]}}, "notes_on_the_results": {"notes": ["Through its 8 O, Bi shares faces with 1 Ni and 1 Cr, edges with 4 Bi, 2 Ni and 2 Cr, and corners with 6 Bi, 1 Ni and 1 Cr. Through its 6 O, Ni shares faces with 2 Bi, edges with 4 Bi, and corners with 2 Bi and 6 Cr. Through its 6 O, Cr shares faces with 2 Bi, edges with 4 Bi, and corners with 2 Bi and 6 Ni.", "Occupations of the d shells' natural orbitals, out of 1 for each spin, with U = 1 eV on Cr and 2.4 eV on Ni: Ni, majority 1.00, 0.99 × 3, 0.98 and minority 1.00 × 2, 0.99, 0.15 × 2; Cr, majority 0.91 × 2, 0.87, 0.37, 0.36 and minority 0.26 × 2, 0.12, 0.11 × 2.", "The electrons with a U may settle in several states, and this is the lowest that a search found in this cell.", "It has no gap, as the valence and conduction bands overlap, by at least 0.47 eV.", "With spin–orbit coupling it has no gap, as the valence and conduction bands, of both spins together, overlap by at least 0.49 eV. Without it there is none, as they overlap by at least 0.47 eV. The two overlaps come from different k-points, so a change in them needn't all be the coupling's.", "The crystal comes out as a metal with its U, which suits insulators: a U favours moments, and an order of charges or orbitals that would open a gap can be missed."]}, "run_times": {"relaxation_and_ground_state": ["The learned potential PET-OMat, first guess at the structure, which DFT may not use (20 atoms): 9 s on 4 vCPUs (AMD EPYC).", "r²SCAN+U single point, 11 runs (20 atoms): from 21 s (24 k-points, spin-polarised, light settings) to 42 s (36 k-points, spin-polarised) on 4 vCPUs (Intel Xeon), summing to 5.4 min.", "r²SCAN+U single point, 29 runs (spin-polarised): from 10 s (20 atoms, 120 k-points, light settings) to 6.1 min (80 atoms, 100 k-points) on 16 vCPUs, summing to 25 min.", "r²SCAN+U search for the lowest filling of the orbitals, 2 runs (20 atoms, 12 k-points, spin-polarised, light settings): 28 to 48 s each on 4 vCPUs (Intel Xeon).", "r²SCAN+U relaxation, 4 runs (spin-polarised): from 53 s (20 atoms, 168 k-points, 7 steps) to 6.0 min (80 atoms, 50 k-points, 6 steps) on 16 vCPUs (Intel Xeon), summing to 14 min.", "r²SCAN+U single point with band energies, 4 runs (20 atoms, 392 k-points, spin-polarised): from 17 s (bands at 40 k-points) to 89 s (bands at 45 k-points) on 16 vCPUs, summing to 3.6 min.", "r²SCAN+U single point with density of states (20 atoms, 90 k-points, 720-point k-mesh for the density of states, spin-polarised): 26 s on 16 vCPUs (Intel Xeon).", "r²SCAN+U+SOC single point with density of states (20 atoms, 90 k-points, 720-point k-mesh for the density of states): 2.3 min on 16 vCPUs (Intel Xeon).", "r²SCAN+U+SOC single point with band energies (20 atoms, 90 k-points, bands at 21 k-points): 53 s on 16 vCPUs (Intel Xeon).", "Together these used 13 vCPU-hours."]}}